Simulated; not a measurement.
{"material": "amorphous SiO₂/largely crystalline HfO₂ with an oxide layer of 50% Al and 50% Ta, at 10.9×10¹⁴ cations/cm²", "family": "thinner and thicker dipole layers between amorphous silica and largely crystalline hafnia", "design": {"dopant": "Ta", "codopant": "Al", "share": 50, "cations": 12}, "added_cations_1e14_per_cm2": {"Al": 5.44, "Ta": 5.44}, "method": "Learned potentials made this structure. NEP89 quenched the two films, and PET-MAD relaxed them, and then, with every mass set to 25 u, melted the middle of the stack at 5000 K, held it at 3200 K for 4.5 ps, cooled it to 1400 K in 9 ps and then to 100 K, and relaxed it. r²SCAN at 500 eV (PAW, Γ point, dipole correction) then relaxed it for up to 12 steps, towards 0.12 eV/Å. Atoms tagged 0 stayed where the potentials put them, and those tagged 2 moved as one body. The undoped stacks' and crystalline oxides' values were calculated beforehand in the DFT code, with the same PAW files. A threshold shift is the vacuum step of a blank, which is the same stack with a layer of HfO₂, less this stack's. The blank's layer has as many cations as this one. What HSE06 adds to the blank is taken from a blank with eight. No cell was tested for whether bonds still join the silica to the hafnia.", "check_against_measurements": "At this dose the method failed its check. With La, Al and Y, mean shifts from the blank were 0.37 V off, where predicting no shift gives 0.29, though the three came out in the measured order. From the stack with no layer, which wasn't the check's zero, they were 0.20 V off. The measured values were interpolated or scaled from other doses, and the other elements and quantities are unchecked at this one. Measured with Al alone, in other stacks: +40 mV for each 10¹⁴/cm² (Suarez-Segovia et al., IEEE Electron Device Letters), and +0.12 V for 0.56 nm of its oxide (Zheng et al., IEEE Transactions on Electron Devices, 2022). Measured with Ta alone, in other stacks: about +0.1 V from a cap of unknown dose (Sato et al., VLSI Symposium 2008).", "limits": "There is no silicon channel, gate metal or fixed charge, and the layer was put at the interface by hand. The potentials have no explicit long-range electrostatics. PET-MAD's energies favour large dipoles more than r²SCAN's do, so it probably exaggerates differences between layers. The slab's free faces can set its gap. The melt's height is fixed by an assumed volume for each oxide, which the added thickness mostly repeats.", "note": "This is one small glass. Its step scatters from glass to glass by 0.6 to 1.2 V, depending on the layer, so only the mean of many is a prediction. A state's shares are as the DFT code divides it among the atoms, and another division would give other shares.", "zero_of_the_shifts": "The blank only adds HfO₂ to HfO₂, which should shift nothing, yet its vacuum step lies 0.41 ± 0.05 V from that of the stack with no layer, for an unknown cause. So the zero of these shifts is unsure by about that much, and those from the blank were mostly more negative than the measured ones.", "threshold_shift_of_all_cells_V": {"mean": 0.024, "standard_error": 0.073, "cells": 128, "mean_from_the_stack_with_no_layer": 0.434}, "r2SCAN": {"vacuum_step_hafnia_less_silica_eV": -2.363, "slab_gap_eV": 3.771, "highest_filled_state_shares": {"O": 0.95, "Si": 0.05, "Hf": 0.0, "Ta": 0.0, "Al": 0.0}, "lowest_empty_state_shares": {"O": 0.39, "Si": 0.0, "Hf": 0.61, "Ta": 0.01, "Al": 0.0}, "threshold_shift_V": 0.085, "largest_force_left_eV_per_angstrom": 0.061, "dopants": {"Al": {"effective_coordination_number": 4.02, "oxygen_bond_angstrom": 1.777, "share_of_its_oxygens_on_Si": 0.26, "share_of_its_oxygens_on_Hf": 0.22}, "Ta": {"effective_coordination_number": 4.49, "oxygen_bond_angstrom": 1.897, "share_of_its_oxygens_on_Si": 0.12, "share_of_its_oxygens_on_Hf": 0.32}}, "Si_O_Si_bridges": 44, "oxygens_on_one_Si": 8, "O_O_bonds": 0}, "structure_from_the_learned_potentials": {"cell_angstrom": [10.5, 10.5, 30.0], "elements": "O O O Si O O Si O O Si Si Si O O Si Si O Si O Si O Si Si Si O O Si O Si O O O Si Si O O Si O O Si O O Si O O O O O O O O O O Si O Si Si O O Si O O O O O O O O Si O O O O Hf Hf O O O O O O O O Hf Hf O O Hf O O O Hf O O O O Hf Hf O O O O Hf O Hf O O O Hf O Hf Hf O O O O O Hf Hf Hf O O O Hf Hf O O Hf O Hf O O O Hf O Hf O O O O Hf O Hf O O Ta Al O O O O O Ta O O Ta Al Al O O O O Ta O Al O O O Al O O O O Ta Ta Al O O O O", "tags": "011011110011110001000010000011011101011110111101000011001110011110001010212112212221211212111111112222111222212212111221122122111222221121122211111111111111111111111111111111111111", "positions_angstrom": [[9.99, 1.163, 5.208], [6.44, 1.658, 10.206], [7.547, 8.151, 12.872], [6.334, 0.602, 6.997], [10.304, 8.274, 9.149], [9.866, 5.788, 10.078], [9.594, 4.295, 10.697], [3.289, 7.764, 10.52], [8.33, 4.993, 7.7], [7.31, 4.896, 8.964], [0.057, 1.887, 9.171], [4.434, 8.658, 9.777], [7.78, 10.101, 11.005], [10.106, 3.943, 15.6], [10.016, 8.405, 7.588], [2.273, 7.023, 6.818], [2.165, 5.665, 5.919], [9.665, 7.362, 10.311], [5.89, 4.426, 8.284], [10.462, 2.546, 5.997], [2.137, 4.033, 7.989], [7.879, 7.685, 5.774], [5.128, 5.042, 10.775], [8.198, 4.75, 6.083], [9.816, 9.944, 7.087], [5.176, 10.099, 6.445], [4.969, 8.501, 6.667], [7.59, 0.715, 5.979], [6.419, 1.914, 13.942], [6.43, 5.78, 10.109], [8.616, 7.689, 7.212], [5.541, 3.676, 11.5], [2.881, 6.538, 11.487], [0.55, 7.562, 13.065], [2.608, 6.528, 8.342], [8.146, 3.951, 10.01], [9.007, 10.452, 5.762], [2.011, 6.9, 12.807], [4.023, 4.659, 9.657], [7.614, 0.631, 9.769], [1.405, 1.048, 9.577], [3.49, 7.952, 6.223], [7.228, 8.608, 11.348], [9.997, 6.517, 13.868], [9.114, 1.194, 9.517], [5.549, 1.404, 12.69], [8.546, 9.016, 5.01], [0.15, 3.252, 10.048], [6.987, 0.029, 8.362], [0.841, 7.789, 6.867], [8.214, 6.169, 5.24], [1.482, 3.083, 5.636], [2.167, 0.103, 11.943], [5.288, 2.111, 11.241], [6.249, 7.796, 5.929], [5.566, 3.624, 6.885], [2.589, 5.119, 9.14], [8.094, 7.65, 10.366], [10.39, 7.86, 11.642], [2.477, 4.132, 6.404], [10.492, 2.224, 7.579], [9.29, 0.321, 16.339], [5.684, 8.634, 10.826], [3.645, 10.076, 9.663], [4.326, 5.906, 11.906], [5.664, 2.043, 7.197], [4.088, 3.887, 6.256], [4.992, 8.235, 8.256], [2.695, 0.621, 10.514], [6.736, 4.058, 5.836], [1.932, 5.523, 10.595], [9.41, 3.754, 5.653], [3.526, 0.55, 22.976], [9.046, 0.609, 20.868], [2.114, 5.806, 23.461], [7.065, 4.065, 19.541], [2.642, 9.298, 21.171], [8.734, 2.308, 24.94], [8.736, 9.304, 24.941], [4.888, 5.712, 21.236], [0.998, 0.557, 23.175], [6.25, 4.058, 23.176], [0.676, 9.308, 24.987], [6.212, 5.946, 19.695], [10.03, 0.556, 24.568], [1.878, 4.164, 19.4], [2.066, 7.443, 19.346], [2.114, 9.306, 23.461], [4.326, 5.405, 18.882], [8.735, 5.808, 24.943], [10.119, 2.382, 21.048], [8.736, 3.996, 20.785], [6.97, 6.289, 17.609], [7.709, 7.462, 19.552], [4.783, 2.555, 20.872], [9.747, 3.63, 18.837], [3.526, 7.37, 20.853], [6.198, 2.16, 19.467], [8.778, 7.551, 22.983], [3.484, 9.304, 24.934], [8.778, 0.552, 22.984], [0.676, 2.307, 24.988], [1.102, 9.386, 19.443], [5.186, 7.918, 19.841], [0.817, 5.888, 18.925], [6.25, 0.559, 23.175], [3.525, 4.054, 22.977], [0.997, 4.056, 23.173], [4.778, 7.556, 24.562], [10.123, 5.749, 20.553], [7.366, 9.308, 23.468], [2.112, 2.308, 23.46], [7.668, 9.32, 21.318], [5.924, 2.307, 24.989], [6.436, 0.878, 17.041], [2.326, 5.795, 21.371], [7.616, 2.296, 21.345], [4.777, 0.556, 24.561], [10.03, 4.056, 24.567], [0.919, 2.332, 19.511], [2.29, 2.409, 21.276], [0.999, 7.556, 23.174], [6.251, 7.558, 23.177], [3.524, 4.213, 20.739], [4.778, 4.056, 24.562], [5.924, 5.806, 24.99], [7.674, 5.792, 21.356], [6.622, 9.367, 19.591], [3.906, 0.157, 16.72], [7.364, 2.308, 23.467], [3.483, 2.305, 24.931], [3.485, 5.808, 24.932], [0.678, 5.805, 24.987], [10.03, 7.556, 24.566], [2.268, 0.68, 19.385], [9.158, 7.526, 20.926], [3.527, 7.552, 22.976], [5.172, 0.213, 19.878], [7.529, 9.119, 17.793], [8.775, 4.055, 22.984], [7.365, 5.807, 23.469], [5.924, 9.309, 24.988], [3.569, 0.788, 20.883], [10.064, 7.855, 18.878], [10.311, 0.542, 19.196], [7.436, 10.232, 16.071], [3.893, 5.784, 17.196], [0.904, 2.298, 17.27], [3.148, 2.704, 16.003], [3.803, 7.506, 16.82], [0.635, 8.914, 13.875], [5.505, 2.429, 15.214], [6.539, 4.35, 15.364], [7.655, 0.673, 19.435], [1.314, 0.764, 14.836], [1.696, 3.754, 15.916], [10.314, 4.674, 13.872], [8.27, 7.258, 14.178], [8.527, 8.098, 15.756], [4.838, 2.608, 18.172], [2.114, 5.268, 17.004], [7.429, 5.825, 14.685], [4.16, 9.057, 15.846], [1.551, 4.327, 14.159], [1.876, 10.113, 13.566], [9.7, 4.268, 12.305], [1.262, 9.552, 17.364], [5.982, 9.049, 15.478], [9.244, 4.104, 17.178], [7.372, 0.7, 14.424], [3.764, 1.849, 10.76], [4.903, 5.023, 15.983], [10.27, 9.269, 21.051], [0.606, 0.542, 16.511], [8.453, 7.364, 17.562], [4.611, 1.808, 16.649], [7.606, 3.742, 16.751], [9.746, 5.826, 17.475], [3.291, 9.304, 14.26], [7.174, 3.341, 13.796]]}, "structure_after_r2SCAN": {"cell_angstrom": [10.5, 10.5, 30.0], "elements": "O O O Si O O Si O O Si Si Si O O Si Si O Si O Si O Si Si Si O O Si O Si O O O Si Si O O Si O O Si O O Si O O O O O O O O O O Si O Si Si O O Si O O O O O O O O Si O O O O Hf Hf O O O O O O O O Hf Hf O O Hf O O O Hf O O O O Hf Hf O O O O Hf O Hf O O O Hf O Hf Hf O O O O O Hf Hf Hf O O O Hf Hf O O Hf O Hf O O O Hf O Hf O O O O Hf O Hf O O Ta Al O O O O O Ta O O Ta Al Al O O O O Ta O Al O O O Al O O O O Ta Ta Al O O O O", "tags": "011011110011110001000010000011011101011110111101000011001110011110001010212112212221211212111111112222111222212212111221122122111222221121122211111111111111111111111111111111111111", "positions_angstrom": [[9.99, 1.163, 5.208], [6.438, 1.782, 10.076], [7.528, 8.232, 12.777], [6.334, 0.602, 6.997], [10.342, 8.322, 9.139], [9.827, 5.86, 10.034], [9.598, 4.359, 10.644], [3.249, 7.846, 10.468], [8.33, 4.993, 7.7], [7.31, 4.896, 8.964], [0.049, 1.929, 9.157], [4.416, 8.713, 9.734], [7.71, 10.219, 10.999], [10.182, 4.123, 15.426], [10.016, 8.405, 7.588], [2.273, 7.023, 6.818], [2.165, 5.665, 5.919], [9.641, 7.436, 10.274], [5.89, 4.426, 8.284], [10.462, 2.546, 5.997], [2.137, 4.033, 7.989], [7.879, 7.685, 5.774], [5.135, 5.137, 10.733], [8.198, 4.75, 6.083], [9.816, 9.944, 7.087], [5.176, 10.099, 6.445], [4.969, 8.501, 6.667], [7.59, 0.715, 5.979], [6.464, 2.055, 13.708], [6.457, 5.838, 10.075], [8.616, 7.689, 7.212], [5.515, 3.758, 11.445], [2.878, 6.613, 11.436], [0.578, 7.702, 13.002], [2.608, 6.528, 8.342], [8.144, 3.968, 10.014], [9.007, 10.452, 5.762], [2.027, 7.031, 12.75], [4.029, 4.735, 9.631], [7.6, 0.708, 9.729], [1.399, 1.09, 9.499], [3.49, 7.952, 6.223], [7.199, 8.705, 11.268], [10.049, 6.644, 13.804], [9.112, 1.245, 9.518], [5.538, 1.482, 12.528], [8.546, 9.016, 5.01], [0.158, 3.311, 10.01], [6.987, 0.029, 8.362], [0.841, 7.789, 6.867], [8.214, 6.169, 5.24], [1.482, 3.083, 5.636], [2.187, 0.213, 11.828], [5.267, 2.211, 11.094], [6.249, 7.796, 5.929], [5.566, 3.624, 6.885], [2.576, 5.13, 9.132], [8.081, 7.783, 10.272], [10.345, 7.945, 11.611], [2.477, 4.132, 6.404], [10.492, 2.224, 7.579], [9.318, 0.536, 16.093], [5.647, 8.69, 10.796], [3.661, 10.142, 9.576], [4.334, 6.007, 11.861], [5.664, 2.043, 7.197], [4.088, 3.887, 6.256], [4.992, 8.235, 8.256], [2.71, 0.701, 10.396], [6.736, 4.058, 5.836], [1.93, 5.556, 10.592], [9.41, 3.754, 5.653], [3.592, 0.902, 22.706], [9.095, 0.93, 20.592], [2.18, 6.158, 23.19], [7.134, 4.396, 19.314], [2.705, 9.641, 20.911], [8.801, 2.66, 24.67], [8.803, 9.656, 24.671], [4.938, 6.08, 20.992], [1.065, 0.909, 22.905], [6.316, 4.41, 22.906], [0.743, 9.659, 24.717], [6.271, 6.268, 19.46], [10.097, 0.908, 24.298], [1.917, 4.483, 19.171], [2.131, 7.764, 19.089], [2.181, 9.658, 23.191], [4.39, 5.621, 18.66], [8.802, 6.16, 24.673], [10.18, 2.691, 20.816], [8.81, 4.32, 20.529], [7.024, 6.537, 17.399], [7.76, 7.779, 19.311], [4.827, 2.911, 20.586], [9.791, 3.908, 18.622], [3.593, 7.719, 20.581], [6.275, 2.494, 19.222], [8.844, 7.903, 22.713], [3.551, 9.656, 24.664], [8.845, 0.904, 22.714], [0.742, 2.659, 24.718], [1.177, 9.7, 19.202], [5.239, 8.244, 19.531], [0.881, 6.205, 18.656], [6.317, 0.911, 22.905], [3.591, 4.406, 22.707], [1.063, 4.408, 22.902], [4.844, 7.908, 24.292], [10.18, 6.051, 20.288], [7.432, 9.659, 23.198], [2.179, 2.659, 23.19], [7.716, 9.666, 21.036], [5.99, 2.659, 24.719], [6.438, 0.974, 16.731], [2.383, 6.153, 21.106], [7.678, 2.616, 21.085], [4.844, 0.907, 24.291], [10.097, 4.408, 24.296], [0.98, 2.646, 19.28], [2.35, 2.742, 21.02], [1.066, 7.908, 22.904], [6.318, 7.91, 22.907], [3.576, 4.561, 20.476], [4.844, 4.408, 24.291], [5.991, 6.158, 24.719], [7.739, 6.133, 21.1], [6.686, 9.699, 19.296], [3.943, 0.296, 16.552], [7.431, 2.66, 23.197], [3.549, 2.656, 24.661], [3.551, 6.16, 24.662], [0.744, 6.157, 24.717], [10.096, 7.908, 24.296], [2.336, 1.003, 19.127], [9.222, 7.837, 20.661], [3.593, 7.904, 22.706], [5.264, 0.549, 19.676], [7.667, 9.387, 17.556], [8.842, 4.407, 22.714], [7.432, 6.159, 23.199], [5.991, 9.661, 24.718], [3.637, 1.133, 20.614], [10.126, 8.122, 18.642], [10.374, 0.851, 18.937], [7.487, 10.373, 15.764], [3.958, 5.947, 16.959], [0.948, 2.551, 17.07], [3.218, 2.84, 15.802], [3.857, 7.664, 16.629], [0.641, 9.072, 13.786], [5.55, 2.564, 14.978], [6.588, 4.455, 15.168], [7.725, 1.011, 19.14], [1.326, 0.987, 14.65], [1.789, 3.915, 15.703], [10.38, 4.824, 13.739], [8.318, 7.36, 14.023], [8.56, 8.304, 15.533], [4.963, 2.836, 17.871], [2.188, 5.458, 16.772], [7.517, 5.926, 14.55], [4.191, 9.209, 15.651], [1.619, 4.468, 13.949], [1.872, 10.27, 13.44], [9.708, 4.359, 12.242], [1.297, 9.793, 17.145], [6.004, 9.195, 15.249], [9.294, 4.344, 16.959], [7.448, 0.847, 14.141], [3.754, 1.953, 10.6], [4.96, 5.17, 15.764], [10.324, 9.586, 20.79], [0.613, 0.791, 16.326], [8.511, 7.608, 17.344], [4.688, 1.924, 16.419], [7.666, 3.89, 16.573], [9.8, 6.073, 17.233], [3.294, 9.455, 14.091], [7.241, 3.471, 13.586]]}, "run_times": ["melt and quench of 2 cells with the learned potential PET-MAD, 64 runs (180 atoms): 3,320 to 6,117 s each on 4 vCPUs (AMD EPYC, Intel Xeon).", "r²SCAN relaxation, 128 runs (180 atoms): 128 to 906 s each on 16 vCPUs (AMD EPYC, Intel Xeon).", "HSE06 single point, 4 runs (180 atoms): 454 to 671 s each on 16 vCPUs (AMD EPYC)."]}